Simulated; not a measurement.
{"formula": "C10H15Cl2CrO", "space_group": "P-1", "property": "orbital make-up of the electronic states", "method": {"name": "r²SCAN+rVV10, with Löwdin's projections of the states", "program": "our DFT code", "known_error": "In our tests on 61 crystals, our DFT code and VASP agreed within 0.05 eV on a centre and 1 point on a share nine times in ten, but another choice of orbitals often changes a share by 10 to 60% of itself, and typically moves a centre by 0.1 eV, or by 0.3 for an early metal's d and 0.7 for a metal's p."}, "notes": ["Our DFT code projects the states on free atoms' orbitals, made orthogonal by Löwdin's method, and our own script averages over energy, so counts and shares are approximate.", "A shell's centre is the mean energy of the middle 80% of its filled states, over all its element's atoms, and its marks are the means around their 10% and 90% points. Its count includes its share of the bonds, so a formally empty shell has one too.", "What a shell has below the lowest energy that is counted, as in the 2s bands of N, O and F, is left out, so its count can be short.", "Energies are from the valence-band top, and states are counted down to −12 eV. A shell may have gaps between its marks, so its centre is a mean and needn't be a level. Weight in a distant band can pull a mark far out, and the centre too.", "The shares of the highest filled and the lowest empty state are means over any states that are degenerate with them. Those within 0.3 eV can differ, since a flatter band nearby can outweigh that state.", "The rest of the states lies in shells that aren't named, such as most elements' outer s, or in no orbital, as between the atoms. Most metals' empty p shells aren't projected on, so their neighbours' counts and shares take in part of that weight.", "The remaining notes are on the crystal's structure and ground state.", "Without a U, the gap in r²SCAN+rVV10 of a compound with moments on an open d shell can be several times too narrow.", "r²SCAN+rVV10 can choose the wrong magnetic order, or give one to a crystal that really has none."], "caution": "The crystal's structure or ground state is in some doubt; see the notes after the results.", "structure": {"cell": {"a": 6.283, "b": 8.439, "c": 10.81, "alpha": 84.91, "beta": 85.94, "gamma": 87.89}, "sites": [["Cr", "2i", 0.0388, 0.2308, 0.2075], ["H", "2i", 0.2103, 0.0287, 0.5074], ["H", "2i", 0.2191, 0.7815, 0.4563], ["H", "2i", 0.1353, 0.1242, 0.86], ["H", "2i", 0.1873, 0.4179, 0.6986], ["H", "2i", 0.1431, 0.1381, 0.6376], ["H", "2i", 0.1689, 0.586, 0.5215], ["H", "2i", 0.2253, 0.0054, 0.9904], ["H", "2i", 0.2221, 0.4065, 0.8604], ["H", "2i", 0.2405, 0.5571, 0.0218], ["H", "2i", 0.2347, 0.7559, 0.0622], ["H", "2i", 0.4131, 0.0968, 0.5926], ["H", "2i", 0.4335, 0.6501, 0.4981], ["H", "2i", 0.4111, 0.0917, 0.8763], ["H", "2i", 0.4469, 0.4203, 0.7518], ["H", "2i", 0.4792, 0.6632, 0.0136], ["C", "2i", 0.2545, 0.8993, 0.6848], ["C", "2i", 0.2531, 0.0481, 0.6007], ["C", "2i", 0.2618, 0.7427, 0.6519], ["C", "2i", 0.2582, 0.894, 0.8189], ["C", "2i", 0.269, 0.6373, 0.7649], ["C", "2i", 0.2693, 0.6879, 0.525], ["C", "2i", 0.2557, 0.0359, 0.8909], ["C", "2i", 0.2805, 0.4606, 0.7696], ["C", "2i", 0.2831, 0.7322, 0.8664], ["C", "2i", 0.3088, 0.6738, 0.9983], ["O", "2i", 0.1279, 0.2944, 0.0734], ["Cl", "2i", 0.2038, 0.365, 0.3383], ["Cl", "2i", 0.2173, 0.0009, 0.2512]], "relaxed_in": "r²SCAN+rVV10", "starting_structure": "a measured one from the Crystallography Open Database"}, "values": {"filled_shells": {"Cr 3d": {"electrons_per_atom": 4.3, "centre_eV": -3.18, "lower_mark_eV": -5.1, "upper_mark_eV": -0.5}, "H 1s": {"electrons_per_atom": 0.7, "centre_eV": -4.92, "lower_mark_eV": -8.9, "upper_mark_eV": -2.8}, "C 2p": {"electrons_per_atom": 2.9, "centre_eV": -4.88, "lower_mark_eV": -8.1, "upper_mark_eV": -2.2}, "O 2p": {"electrons_per_atom": 4.4, "centre_eV": -4.05, "lower_mark_eV": -5.1, "upper_mark_eV": -2.0}, "Cl 3p": {"electrons_per_atom": 5.4, "centre_eV": -2.41, "lower_mark_eV": -4.0, "upper_mark_eV": -1.1}}, "shares_within_0.3_eV_of_the_valence_band_top_percent": {"C 2p": 38, "Cr 3d": 30, "Cl 3p": 18, "O 2p": 6, "H 1s": 5, "the rest": 2}, "shares_within_0.3_eV_of_the_conduction_band_bottom_percent": {"Cr 3d": 55, "O 2p": 29, "Cl 3p": 7, "C 2p": 5, "H 1s": 1, "the rest": 3}, "shares_of_the_highest_filled_state_percent": {"C 2p": 44, "Cr 3d": 25, "Cl 3p": 15, "O 2p": 7, "H 1s": 6, "the rest": 2}, "shares_of_the_lowest_empty_state_percent": {"Cr 3d": 56, "O 2p": 29, "Cl 3p": 5, "C 2p": 5, "H 1s": 1, "the rest": 4}, "other_spins_edge_below_the_valence_band_top_eV": 0.34, "other_spins_edge_above_the_conduction_band_bottom_eV": 0.61, "top_and_bottom_have_opposite_spins": false}, "ground_state": {"method": "r²SCAN+rVV10", "program": "our DFT code", "energy_above_hull_meV_per_atom": 129, "magnetic_order": "ferromagnetic", "kind_of_order_is_decided_in_this_method": false}, "notes_on_the_results": {"notes": ["The remaining notes are on the crystal's structure and ground state.", "Its volume ends 6% smaller than in the measured structure from which it began. The calculation leaves out thermal and zero-point expansion.", "The magnetic order is undecided, since the lowest states are too close to rank with confidence.", "The gap depends on the order: in r²SCAN+rVV10 and on the same k-points, another state, with opposed spins and no net moment, has a gap that is 0.06 eV wider."]}, "run_times": {"this_property": ["Our DFT code, r²SCAN+rVV10 single point with density of states (58 atoms, 36 k-points, 378-point k-mesh for the density of states, spin-polarised): 10 min on 16 vCPUs (AMD EPYC)."]}}